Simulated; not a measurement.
{"formula": "Na2ZnGe2Se6", "space_group": "I4/mcm", "property": "relaxed structure and ground state", "method": {"name": "PBEsol", "program": "VASP 6.6.1", "in_general": "The crystal is relaxed with density functional theory in VASP, a plane-wave PAW code, using PBEsol, a GGA functional, with spin. DFT starts from a learned potential's guess (PET-MAD or PET-OMat) where that lies near the starting structure, and from the starting structure too where the guess goes far. A few collinear magnetic orders are tried wherever a moment survives, and the relaxation keeps the starting symmetry unless such an order lowers it. All this is at 0 K, for perfectly ordered crystals, without zero-point energy, spin–orbit coupling, a Hubbard U or long-range dispersion forces. VASP gives the energies, forces and stresses, and our own optimiser moves the atoms and the cell, with the stress corrected for the finite cutoff."}, "values": {"volume_Å3_per_atom": 25.38, "density_g_per_cm3": 4.34, "formation_energy_eV_per_atom": -0.595, "band_gap_eV": 1.2, "least_direct_gap_eV": 1.31, "magnetic_order": "none"}, "structure": {"cell": {"a": 7.739, "c": 18.646}, "sites": [["Na", "8f", 0, 0, 0.1162], ["Zn", "4b", 0, 0.5, 0.25], ["Ge", "8g", 0, 0.5, 0.0857], ["Se", "8h", 0.1656, 0.6656, 0], ["Se", "16l", 0.1702, 0.6702, 0.3375]], "relaxed_in": "PBEsol", "starting_structure": "a measured one from the Crystallography Open Database", "before_relaxation": {"space_group": "I4/mcm", "cell": {"a": 7.757, "c": 18.734}, "sites": [["Na", "8f", 0, 0, 0.1171], ["Zn", "4b", 0, 0.5, 0.25], ["Ge", "8g", 0, 0.5, 0.0853], ["Se", "8h", 0.1623, 0.6623, 0], ["Se", "16l", 0.1683, 0.6683, 0.3386]]}}, "measured": ["Measured at an unlisted temperature: a = 7.757 Å and c = 18.734 Å (Zhou et al., Dalton Transactions, 2016; COD 7038847). The relaxed volume is 0.9% smaller. In the measured cell, the relaxed fractional coordinates put every atom within 0.04 Å of its measured place."], "notes_on_the_results": {"notes": ["Relaxed Na₂ZnGe₂Se₆: space group I4/mcm, 22 atoms in the primitive cell, 25.38 Å³ per atom, 4.34 g/cm³", "Neighbours: Na has 8 Se (4 at 3.00 and 4 at 3.61 Å). Zn has 4 Se at 2.48 Å [ZnSe₄ tetrahedron, angles 98 to 116°]. Ge has 4 Se (2 at 2.35 and 2 at 2.42 Å) [GeSe₄ tetrahedron, angles 97 to 114°]. Se1 has 2 Ge at 2.42 Å (83° apart) and 4 Na at 3.61 Å. Se2 has 1 Ge at 2.35 Å, 1 Zn at 2.48 Å (Ge–Se–Zn 79°) and 2 Na at 3.00 Å. The shortest Zn–Ge distance is 3.06 Å, Ge–Ge 3.19 Å and Na–Ge 3.91 Å.", "Formation energy: −0.595 eV per atom, from bcc Na (space group Im-3m), hcp Zn (space group P6_3/mmc), Ge (space group Fd-3m) and trigonal Se (space group P3_121).", "Magnetism: no moments survive from a start with parallel spins.", "Band gap (PBEsol): 1.20 eV, indirect, from a point near k = (0.24, 0.24, 0) to the zone-boundary point k = (0, 0, 1). The least direct gap is 1.31 eV, at the zone-boundary point k = (0, 0, 1). Here k is in the reciprocal axes of the conventional cell."]}, "run_times": {"this_calculation": ["VASP, PBEsol single point, 2 runs (22 atoms): 46 s (9 k-points, spin-polarised, light settings) and 1.7 min (36 k-points) on 32 vCPUs.", "The learned potential PET-OMat, finite-difference Hessian to precondition DFT's relaxation (22 atoms): 9 s on 4 vCPUs (AMD EPYC).", "VASP, PBEsol relaxation (22 atoms, 9 k-points, 4 steps): 74 s on 32 vCPUs (Intel Xeon).", "VASP, PBEsol single point with band energies (22 atoms, 3×3×3 k-mesh, bands at 57 k-points): 2.0 min on 32 vCPUs (AMD EPYC).", "Together these used 3.1 vCPU-hours."]}}